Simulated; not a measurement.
{"property": "how strain changes a hop's barrier", "host": "rutile SnO2", "formula": "SnO2", "defect": "an interstitial Au", "symbol": "Au_i", "method": "Plane-wave PAW DFT, in a supercell of 120 sites with one k-point away from Γ, Gaussian smearing of 0.01 eV and no symmetry, at 0 K and without vibrations, dispersion or spin–orbit coupling. The starts are the lowest form and the highest saddle of the lowest path for long-range travel that a search with elastic bands had found in r²SCAN, without strain and with an older build. r²SCAN relaxed the atoms to 0.005 eV/Å without strain, and to 0.01 at each strain of the series. The saddle, to twice those forces, came from a minimum-mode search that tested its curvature and order once but not its ends, and was mostly followed by relaxations across that mode and our own Newton steps along it. HSE06 and PBEsol each moved the atoms again, without strain. Each method has its own lattice and elastic constants, and its cutoff's middle is 570 eV in r²SCAN, 510 eV in HSE06 and 510 eV in PBEsol. Each relaxed cell was searched for lower electronic states. A strained one starts from the unstrained structure and magnetic order, so another form may come lower under strain. Dipoles come from the stress less the perfect supercell's, averaged over the defect's own symmetry. Charged formation energies have Kumagai and Oba's correction, with r²SCAN's static permittivity and its slope in the strain. Their dipoles take the band edge's own slope, in place of the program's estimated offset. A barrier is a plain difference of energies.", "known_error": "This kind missed its check against measurements. The main methods missed five measured migration volumes, all small, by 93% of their mean size on average. Only one was in a host with a gap, germanium, where r²SCAN has the right sign but over twice the size. No saddle's anisotropy was checked. A migration volume can depend on the supercell's size, mostly in oxides and Ge. In r²SCAN a larger supercell changed 13 of 77 migration volumes by over 10% and 0.5 Å³, with a median of 19% among those. Ten of them were among the 32 in oxides, and two among the five in Ge.", "definitions": "Strain and stress are positive in tension. The conventional cell's a lies along x and its b in the plane of x and y, and tensors are listed as xx, yy, zz, yz, xz and xy. The elastic dipole is minus the formation energy's slope in the strain, with the atoms' chemical potentials fixed. The relaxation volume is that energy's slope in the pressure, where 1 Å³ is 6.24 meV/GPa. It's the crystal's change of volume at a fixed number of sites. An atom's listed neighbours are only its nearest, and may leave out bonds that are over about a tenth longer. A charged defect's values depend on where its electrons go, and have the Fermi level tied to the valence band's top unless they name the conduction band. Where a strain splits either edge, dipoles and slopes take its mean. The barrier is the saddle's energy over the lowest form's, which needn't lie beside it, and leaves out the defect's formation. The migration dipole is the saddle's less the mean over the lowest form's orientations, and a positive migration volume means that pressure raises the barrier. Under biaxial strain the crystal is a film on the named plane with a free face, and under uniaxial stress a bar along the named direction with free sides, both by linear elasticity. Slopes are for the printed orientation under each equivalent plane or direction. The series takes at each sign the one that lowers the energy most, as if the defect could turn, and does so for the form and the saddle separately, so it gives the easiest copy of this hop, which needn't be enough for long-range travel. The barrier's slopes hold only while a strain splits the lowest form's orientations by less than kT.", "notes": ["This charge needn't be the stable one at a given Fermi level.", "Without strain, one such path runs only along one line, or any equivalent one, and the search found none as low that spreads further."], "host_crystal": {"space_group": "P4_2/mnm", "a_b_c_Å": {"r²SCAN": [4.76, 4.76, 3.201], "HSE06": [4.755, 4.755, 3.188], "PBEsol": [4.769, 4.769, 3.212]}, "volume_per_atom_Å3": {"r²SCAN": 12.08, "HSE06": 12.01, "PBEsol": 12.18}, "bulk_modulus_GPa": {"r²SCAN": 203, "HSE06": 206, "PBEsol": 187}, "elastic_constants_in_r²SCAN_GPa": {"C11": 255, "C12": 174, "C13": 152, "C33": 437, "C44": 100, "C66": 205}, "band_gap_eV": {"r²SCAN": 1.78, "HSE06": 2.94, "PBEsol": 0.92}, "gap_under_pressure_meV_per_GPa": {"r²SCAN": 53.5, "HSE06": 55.0, "PBEsol": 53.6}}, "lowest_form": {"charge": 1, "net_spin_μB": 0, "structure_in_r²SCAN": {"point_group_within_0.1_Å": "m", "in_words": "One Au lies between the sites, with 2 O at 1.99 to 2.06 Å, 1 Sn at 2.53 Å and 3 Sn at 2.77 to 2.87 Å. The host's other largest moves are O by 0.50 Å and Sn by 0.31 Å.", "nearest_atoms_Å": ["Au 0.00 0.00 0.00", "O 1.01 1.71 0.00", "O -1.12 -1.72 0.00", "Sn 2.51 -0.29 0.00", "Sn -2.76 -0.14 0.00", "Sn -0.21 2.35 -1.64", "Sn -0.21 2.35 1.64"]}, "Bader_charges_and_volumes_in_r²SCAN": "Au +0.35 e and 16.7 Å³; the perfect host's O -1.31 e and 13.2 Å³; the perfect host's Sn +2.63 e and 9.9 Å³", "elastic_dipole_eV": {"r²SCAN": [24.2, 21.9, 18.2, 0.0, 0.0, -10.2], "HSE06": [24.5, 22.7, 18.0, 0.0, 0.0, -10.7], "PBEsol": [22.1, 19.6, 17.4, 0.0, 0.0, -9.2]}, "relaxation_volume_Å3": {"r²SCAN": 17.5, "HSE06": 17.6, "PBEsol": 17.4}, "relaxation_volume_with_the_Fermi_level_at_the_conduction_band_Å3": {"r²SCAN": 26.1, "HSE06": 26.5, "PBEsol": 26.0}}, "saddle": {"charge": 1, "net_spin_μB": 0, "structure_in_r²SCAN": {"point_group_within_0.1_Å": "-4", "in_words": "One Au lies between the sites, with 4 O at 2.23 to 2.24 Å and 4 Sn at 2.69 to 2.71 Å. The host's other largest moves are O by 0.35 Å, O by 0.35 Å, O by 0.34 Å and O by 0.34 Å.", "nearest_atoms_Å": ["Au 0.00 0.00 0.00", "O -1.70 1.16 -0.87", "O -1.14 -1.71 0.86", "O 1.72 -1.15 -0.86", "O 1.17 1.70 0.86", "Sn -2.56 -0.01 0.84", "Sn 0.00 2.57 -0.84", "Sn 0.02 -2.57 -0.83", "Sn 2.58 0.01 0.83"]}, "Bader_charges_and_volumes_in_r²SCAN": "Au +0.27 e and 16.5 Å³", "elastic_dipole_eV": {"r²SCAN": [18.9, 18.9, 17.4, 0.0, 0.0, 0.0], "HSE06": [19.4, 19.4, 16.8, 0.0, 0.0, 0.0], "PBEsol": [16.9, 16.9, 16.1, 0.0, 0.0, 0.0]}, "relaxation_volume_Å3": {"r²SCAN": 14.7, "HSE06": 14.8, "PBEsol": 14.4}, "relaxation_volume_with_the_Fermi_level_at_the_conduction_band_Å3": {"r²SCAN": 23.2, "HSE06": 23.6, "PBEsol": 23.0}}, "hop": {"largest_moves_between_its_ends": "Au by (0.0, 0.0, -1.6) Å", "barrier_eV": {"r²SCAN": 0.2, "HSE06": 0.19, "PBEsol": 0.22}, "migration_dipole_eV": {"r²SCAN": [-4.2, -4.2, -0.9, 0.0, 0.0, 0.0], "HSE06": [-4.2, -4.2, -1.2, 0.0, 0.0, 0.0], "PBEsol": [-3.9, -3.9, -1.4, 0.0, 0.0, 0.0]}, "migration_volume_Å3": {"r²SCAN": -2.8, "HSE06": -2.9, "PBEsol": -3.0}, "slopes_of_the_barrier": {"meV_per_%_of_biaxial_strain": {"(0 0 1)": {"r²SCAN": 77, "HSE06": 76, "PBEsol": 68}}, "meV_per_%_of_strain_under_uniaxial_stress": {"[1 0 0], [0 1 0]": {"r²SCAN": 15, "HSE06": 16, "PBEsol": 13}}}, "classical_rates_with_an_assumed_prefactor_of_1e13_per_s": {"at_400_°C": {"log10_of_hops_per_s": {"r²SCAN": 11.5, "HSE06": 11.6, "PBEsol": 11.4}, "factor_at_1_GPa_of_pressure": {"r²SCAN": 1.4, "HSE06": 1.4, "PBEsol": 1.4}, "range_of_the_methods_in_decades": 0.2}}}, "agreement_of_the_methods": "Each of the defect's volumes and slopes has 3 methods. Of the 7 that aren't close to zero, they agree on every sign, and their range is a median 2% of the largest size.", "series_in_r²SCAN": {"hydrostatic_pressure": {"volume_change_%": [-1.5, 0.0, 1.5], "pressure_GPa": [3.18, 0.0, -2.92], "lowest_form": {"mean_distance_from_Au_to_its_2_nearest_O_Å": [2.019, 2.021, 2.022]}, "saddle": {"mean_distance_from_Au_to_its_4_nearest_O_Å": [2.23, 2.234, 2.238]}, "barrier_eV": [0.154, 0.205, 0.26]}, "biaxial_strain_on_(0 0 1)": {"strain_%": [-2.0, -1.0, 0.0, 1.0, 2.0], "stress_GPa": [-6.9, -3.34, 0.0, 3.11, 6.0], "volume_change_per_unit_strain": 1.31, "lowest_form": {"mean_distance_from_Au_to_its_2_nearest_O_Å": [2.015, 2.018, 2.021, 2.024, 2.028]}, "saddle": {"mean_distance_from_Au_to_its_4_nearest_O_Å": [2.225, 2.229, 2.234, 2.239, 2.242]}, "barrier_eV": [0.06, 0.129, 0.205, 0.282, 0.343]}, "uniaxial_stress_along_[1 0 0]_unless_another_is_named": {"strain_%": [-1.0, 0.0, 1.0], "stress_GPa": [-1.27, 0.0, 1.29], "volume_change_per_unit_strain": 0.26, "lowest_form": {"direction": ["[0 1 0]", null, "[1 0 0]"], "mean_distance_from_Au_to_its_2_nearest_O_Å": [2.016, 2.021, 2.017]}, "saddle": {"mean_distance_from_Au_to_its_4_nearest_O_Å": [2.233, 2.234, 2.235]}, "barrier_eV": [0.208, 0.205, 0.236]}}, "run_times": ["r²SCAN relaxation and search for lower states of the perfect supercell, in the DFT code (120 atoms): 69 s on 8 vCPUs (AMD EPYC).", "r²SCAN relaxation and search for lower states, in the DFT code (121 atoms): 324 s on 8 vCPUs (Intel Xeon).", "r²SCAN relaxations and searches for lower states under strain of the perfect supercell, in the DFT code, 4 runs (120 atoms): 148 to 257 s each on 8 vCPUs (AMD EPYC, Intel Xeon).", "r²SCAN relaxations and searches for lower states under strain, in the DFT code (121 atoms): 1,330 s on 8 vCPUs (AMD EPYC 9755).", "r²SCAN saddle search and search for lower states, in the DFT code (121 atoms): 1,245 s on 8 vCPUs (Intel Xeon).", "r²SCAN saddle searches and searches for lower states under strain, in the DFT code (121 atoms): 2,928 s on 8 vCPUs (Intel Xeon).", "HSE06 relaxation and search for lower states of the perfect supercell, in the DFT code (120 atoms): 27 s on one H200.", "HSE06 relaxation and search for lower states, in the DFT code (121 atoms): 27 s on one H100.", "HSE06 saddle search and search for lower states, in the DFT code (121 atoms): 26 s on one H100.", "PBEsol relaxation and search for lower states of the perfect supercell, in the DFT code (120 atoms): 44 s on 8 vCPUs (AMD EPYC).", "PBEsol relaxation and search for lower states, in the DFT code (121 atoms): 155 s on 8 vCPUs (Intel Xeon).", "PBEsol saddle search and search for lower states, in the DFT code (121 atoms): 154 s on 8 vCPUs (Intel Xeon)."]}